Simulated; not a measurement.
{"material": "amorphous As₃₈Ge₂₇Se₃₅", "nominal_atomic_percent": {"As": 38.0, "Ge": 27.0, "Se": 35.0}, "how_its_cells_were_made": "A learned potential (a NEP) cooled 6 melts of about 100 atoms (starting temperature 1200 K) at 0.7 K/ps, under 0.3 GPa, and another, PET-MAD, annealed them. VASP, in r²SCAN+rVV10 without spin, then relaxed each glass's atoms and volume at 0 K. The melts were cooled under a load, which was chosen to bring six trial glasses near their measured densities. So fast a quench leaves more disorder than a real glass has, and the composition may really crystallise or unmix.", "cell": "Number 1 of 6. One cell's values scatter about the glass's.", "atoms_in_the_cell": {"As": 38, "Ge": 27, "Se": 35}, "structure": {"method": "A learned potential's quench, last relaxed in r²SCAN+rVV10 by our DFT code.", "cubic_cell_side_angstrom": 13.838, "positions_angstrom": {"As": [[10.03, 6.44, 11.43], [9.53, 9.49, 3.17], [6.63, 5.24, 11.12], [11.95, 11.22, 12.91], [4.87, 4.12, 12.44], [9.81, 5.39, 4.19], [8.32, 2.8, 9.07], [1.58, 13.23, 8.41], [12.05, 1.59, 11.4], [1.05, 10.73, 11.05], [11.56, 6.66, 2.85], [2.1, 2.04, 11.14], [5.86, 7.58, 11.18], [11.43, 8.49, 4.53], [7.34, 8.05, 9.17], [10.38, 12.19, 0.78], [0.9, 12.78, 5.98], [6.08, 1.91, 12.52], [11.51, 0.56, 0.69], [9.76, 7.2, 5.93], [5.33, 4.92, 0.87], [11.24, 0.17, 7.58], [1.75, 4.2, 12.27], [4.71, 2.97, 2.33], [0.33, 6.44, 4.86], [13.06, 10.98, 6.06], [4.02, 7.66, 3.25], [3.05, 1.35, 1.23], [0.31, 0.97, 12.55], [7.71, 6.37, 3.17], [9.91, 7.79, 1.4], [9.42, 8.83, 11.73], [0.53, 11.3, 13.39], [7.88, 8.32, 4.68], [8.35, 5.29, 12.91], [13.57, 12.47, 9.93], [7.46, 8.06, 13.07], [13.11, 7.4, 12.97]], "Ge": [[12.0, 11.74, 8.12], [12.28, 6.47, 7.89], [8.28, 12.45, 8.85], [4.57, 10.01, 2.14], [6.6, 1.94, 1.15], [3.89, 6.84, 7.52], [4.67, 12.71, 9.85], [11.2, 8.92, 13.47], [3.38, 6.35, 1.31], [12.09, 2.0, 9.0], [13.24, 3.32, 12.64], [11.86, 0.29, 3.08], [0.71, 1.99, 2.29], [10.12, 2.57, 0.44], [4.23, 5.94, 5.06], [3.76, 1.11, 12.69], [2.11, 4.81, 4.19], [1.61, 5.36, 10.08], [9.69, 0.87, 5.57], [13.76, 8.55, 10.88], [6.59, 12.24, 13.63], [13.17, 0.84, 6.25], [6.1, 0.78, 6.93], [0.8, 8.95, 0.28], [5.32, 12.99, 3.43], [0.92, 9.65, 7.45], [1.75, 8.29, 4.01]], "Se": [[8.94, 6.24, 9.29], [5.0, 1.09, 9.03], [6.84, 9.88, 0.85], [1.38, 5.21, 1.86], [9.14, 3.11, 12.16], [8.49, 3.14, 2.08], [11.95, 2.19, 4.57], [4.64, 0.78, 5.04], [10.38, 12.71, 4.24], [3.05, 8.16, 13.62], [3.52, 12.67, 11.95], [1.79, 2.49, 4.5], [8.9, 12.36, 12.76], [11.91, 4.15, 0.68], [3.35, 4.6, 8.65], [10.45, 3.57, 8.2], [2.61, 9.73, 5.62], [7.54, 12.77, 6.61], [7.23, 2.85, 6.88], [6.61, 11.37, 10.2], [5.86, 10.83, 4.13], [9.87, 10.72, 8.67], [0.25, 13.39, 2.85], [3.5, 12.86, 1.9], [7.24, 13.58, 2.04], [2.03, 7.68, 10.2], [0.26, 9.46, 2.55], [0.19, 2.52, 7.71], [13.12, 5.09, 9.8], [12.06, 8.56, 9.25], [8.84, 0.58, 10.04], [6.28, 4.8, 4.39], [6.4, 6.7, 7.42], [0.78, 7.06, 7.12], [3.3, 11.5, 8.34]]}}, "density": {"method": "The volume that VASP's r²SCAN+rVV10 gave after the learned potential's quench.", "known_error": "It was about 4% under the measured density in 32 chalcogenide glasses and films.", "g_per_cm3": 4.75}, "thermal_conductivity": {"method": "Calculated by the harmonic theory of Allen and Feldman, in r²SCAN+rVV10 without spin, by our plane-wave PAW DFT code. That relaxed the cell's atoms again at its volume, to 0.003 eV/Å, and found its force constants by perturbation theory, at 300 eV and Γ. They were interpolated to 4×4×4 wavevectors, with the long-ranged forces of the Born charges. A mode's diffusivity sums its couplings to the others by the heat flux, and we gave that sum's delta function a Gaussian's standard deviation of 0.45 meV, which is four spacings of the lower half of the modes. The modes have Bose–Einstein statistics, and the structure is frozen at every temperature. Anharmonicity, the long free paths of sound waves, any electrons' heat and a film's interfaces are left out.", "known_error": "It usually reads low, and it failed its check on changes. For about 35 chalcogenide glasses and films at room temperature, it gave a median of about 0.75 of the measured value, and 0.6 to 1.15 for eight in ten. Most bulk selenides read about 0.7, as did Ge₂Sb₂Te₅, the best-measured film, while one laboratory's films and two Te-rich glasses mostly read high. It followed the changes among bulk Ge–Ga–Se glasses, but among like tellurides it did worse than assuming none. Other temperatures are unchecked, and many such glasses soften or crystallise below 600 K.", "at_300_k_w_per_m_k": 0.184, "along_x_y_and_z_at_300_k_w_per_m_k": [0.202, 0.167, 0.184], "by_temperature_w_per_m_k": {"100 K": 0.163, "150 K": 0.175, "200 K": 0.18, "250 K": 0.183, "300 K": 0.184, "400 K": 0.186, "500 K": 0.186, "600 K": 0.187}}, "dielectric_response": {"method": "Perturbation theory in r²SCAN+rVV10 by our DFT code, on one shifted k-point, with the ions' part from the harmonic modes at Γ. One soft mode can dominate that part in a cell.", "known_error": "These weren't checked against measurements, and defect levels in a quenched cell's gap can inflate them. In 99 chalcogenide cells the electronic constant was a median 6% above that of a method in VASP, and the static one 9%. In this cell, the program warned that the k-points may be too few for this response.", "electronic_dielectric_constant": 11.2, "static_dielectric_constant": 15.2, "mean_born_charges_e": {"As": 0.06, "Ge": 2.12, "Se": -1.7}}, "run_times": ["r²SCAN+rVV10 relaxation, perturbation theory with a field and Allen–Feldman sums in our DFT code (100 atoms): 1,090 s on 16 vCPUs (AMD EPYC)."]}